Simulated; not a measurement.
{"formula": "Sc3Mg3PdAu2", "space_group": "P-62m", "property": "Bader charges", "method": {"name": "r²SCAN, with Bader's analysis of the density", "program": "our DFT code", "known_error": "In our tests on over 100 crystals, our DFT code's and VASP's mean charges of an element differed by 0.01 e in the median, and by about 0.3 e at most, in perchlorates, where our DFT code's match a calculation with all the electrons."}, "notes": ["A Bader charge is not an oxidation state: in a salt it's usually smaller, and in an alloy it also counts how the atoms share the space.", "Our own script averages the atoms' charges, and gives any maximum of the density on a bond between two like atoms of a non-metal or metalloid to those atoms.", "Electrons between the atoms, as in an electride, count as an atom's unless the density has a maximum there.", "The values leave out spin–orbit coupling."], "structure": {"cell": {"a": 7.299, "c": 3.856}, "sites": [["Sc", "3f", 0.4088, 0, 0], ["Mg", "3g", 0.7502, 0, 0.5], ["Pd", "1a", 0, 0, 0], ["Au", "2d", "1/3", "2/3", 0.5]], "relaxed_in": "r²SCAN", "starting_structure": "a calculated one from the Open Quantum Materials Database"}, "values": {"mean_charges_e": {"Sc": 1.56, "Mg": 1.45, "Pd": -3.32, "Au": -2.85}, "mean_basin_volumes_Å3": {"Sc": 12.7, "Mg": 6.9, "Pd": 41.1, "Au": 39.0}}, "ground_state": {"method": "r²SCAN", "program": "our DFT code", "energy_above_hull_meV_per_atom": 17, "magnetic_order": "none"}, "run_times": {"this_property": ["Our DFT code, r²SCAN single point with Bader charges (9 atoms, 637 k-points): 27 s on 4 vCPUs (AMD EPYC)."]}}